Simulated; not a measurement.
{"formula": "CaLa5N6", "space_group": "C2/m", "property": "Bader charges", "method": {"name": "r²SCAN, with Bader's analysis of the density", "program": "our DFT code", "known_error": "In our tests on over 100 crystals, our DFT code's and VASP's mean charges of an element differed by 0.01 e in the median, and by about 0.3 e at most, in perchlorates, where our DFT code's match a calculation with all the electrons."}, "notes": ["Sites are numbered by element in the order of the structure's list, and are given only where an element's atoms differ by 0.05 e or more.", "A Bader charge is not an oxidation state: in a salt it's usually smaller, and in an alloy it also counts how the atoms share the space.", "Our own script averages the atoms' charges, and gives any maximum of the density on a bond between two like atoms of a non-metal or metalloid to those atoms.", "Electrons between the atoms, as in an electride, count as an atom's unless the density has a maximum there."], "caution": "The crystal's structure or ground state is in some doubt; see the notes after the results.", "structure": {"cell": {"a": 6.343, "b": 11.305, "c": 6.341, "beta": 107.19}, "sites": [["Ca", "2a", 0, 0, 0], ["La", "2d", 0, 0.5, 0.5], ["La", "4g", 0, 0.3352, 0], ["La", "4h", 0, 0.1632, 0.5], ["N", "4i", 0.2549, 0, 0.7466], ["N", "8j", 0.2451, 0.3295, 0.7468]], "relaxed_in": "r²SCAN", "starting_structure": "a calculated one from the Alexandria database"}, "values": {"mean_charges_e": {"Ca": 1.47, "La": 1.81, "N": -1.76}, "charges_of_unlike_sites_e": {"N1": -1.82, "N2": -1.72}, "mean_basin_volumes_Å3": {"Ca": 13.3, "La": 19.8, "N": 17.5}}, "ground_state": {"method": "r²SCAN", "program": "our DFT code", "energy_above_hull_meV_per_atom": 49, "magnetic_order": "antiferromagnetic", "kind_of_order_is_decided_in_this_method": false}, "notes_on_the_results": {"notes": ["The remaining notes are on the crystal's structure and ground state.", "The magnetic order is undecided, since the lowest states are too close to rank with confidence. DFT often gives a metal weak moments that the real one lacks, so this one's may not be real.", "The ground state's Fermi level lies about 0.4 eV below a gap of about 0.4 eV, with 1 hole between them for every 12 atoms."]}, "run_times": {"this_property": ["Our DFT code, r²SCAN single point with Bader charges (12 atoms, 432 k-points, spin-polarised): 71 s on 16 vCPUs (AMD EPYC)."]}}